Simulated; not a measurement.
{"formula": "Pr4O4Se3", "space_group": "Amm2", "property": "band gap under pressure", "method": {"name": "r²SCAN, from cells of slightly less and more volume with the shape and atoms relaxed, at 0 K", "program": "our DFT code", "known_error": "In our tests of r²SCAN on nine mostly stiff crystals without moments, the gap's dE/d ln V was on average 1.0 eV from the measured one and its dE/dP 7 meV per GPa, though a soft crystal's error per GPa can be many times that; none of those tests used our PAW files with 4f in the core."}, "notes": ["With 4f held in the core, the band edges are those of the other electrons, and the real crystal may have a 4f level between them.", "The remaining notes are on the crystal's structure and ground state.", "Pr is calculated as trivalent, with its 4f electrons held in the core, so their moment and levels are left out. Its PAW file is pslibrary's, regenerated with an added f projector that was set by agreement with VASP.", "Pr's filled 4f level can really lie above the anions' bands, and narrow the gap greatly.", "The gap in r²SCAN is typically 20 to 30% too narrow, by our tests."], "structure": {"cell": {"a": 8.551, "b": 4.058, "c": 13.087}, "sites": [["Pr", "2a", 0, 0, 0], ["Pr", "2b", 0.5, 0, 0.0171], ["Pr", "4c", 0.2366, 0, 0.6838], ["O", "2a", 0, 0, 0.5878], ["O", "2b", 0.5, 0, 0.6154], ["O", "4c", 0.2438, 0, 0.0878], ["Se", "2a", 0, 0, 0.3116], ["Se", "4c", 0.3549, 0, 0.3556]], "relaxed_in": "r²SCAN", "starting_structure": "a measured one from the Crystallography Open Database"}, "values": {"gap_slope_with_pressure_meV_per_GPa": 14.2, "gap_slope_with_log_volume_eV": -1.2, "least_direct_gap_slope_with_log_volume_eV": -1.2, "hydrostatic_bulk_modulus_GPa": 84.6}, "ground_state": {"method": "r²SCAN", "program": "our DFT code", "energy_above_hull_meV_per_atom": 0, "band_gap_eV": 1.77, "magnetic_order_without_4f_moments": "none"}, "notes_on_the_results": {"notes": ["With 2% less and more volume (steps of 0.02 in ln V), and the shape and atoms relaxed, the pressure changes by +1.77 and −1.62 GPa, which is a bulk modulus of 84.6 GPa. Each 1% of volume changes a by 0.33%, b by 0.24% and c by 0.43%.", "The r²SCAN gap changes by +24 meV when squeezed and by −24 meV when stretched, so dE/d ln V is −1.20 eV and dE/dP is 14.2 meV per GPa.", "The gap stays direct, so the least direct gap has nearly the same slope."]}, "run_times": {"this_property": ["Our DFT code, r²SCAN relaxation in a fixed cell, 6 runs (11 atoms, 162 k-points): from 20 s (3 steps) to 34 s (5 steps) on 16 vCPUs (AMD EPYC), summing to 2.9 min.", "Our DFT code, r²SCAN single point with band energies, 3 runs (11 atoms, 48 k-points): from 22 s (bands at 29 k-points) to 25 s (bands at 30 k-points) on 4 vCPUs (AMD EPYC), summing to 70 s.", "Together these used 51 vCPU-minutes."]}}